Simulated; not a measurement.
{"formula": "Mg2CdZnS4", "space_group": "I-42m", "property": "band gap under pressure", "method": {"name": "r²SCAN, from cells of slightly less and more volume with the shape and atoms relaxed, at 0 K", "program": "dft", "known_error": "In our tests of r²SCAN on nine mostly stiff crystals without moments, the gap's dE/d ln V was on average 1.0 eV from the measured one and its dE/dP 7 meV per GPa, though a soft crystal's error per GPa can be many times that."}, "notes": ["The remaining notes are on the crystal's structure and ground state.", "The gap in r²SCAN is typically 20 to 30% too narrow, by our tests."], "values": {"gap_slope_with_pressure_meV_per_GPa": 61.0, "gap_slope_with_log_volume_eV": -3.91, "least_direct_gap_slope_with_log_volume_eV": -3.91, "hydrostatic_bulk_modulus_GPa": 64.1}, "structure": {"cell": {"a": 5.669, "c": 11.184}, "sites": [["Mg", "4d", 0, 0.5, 0.25], ["Cd", "2a", 0, 0, 0], ["Zn", "2b", 0, 0, 0.5], ["S", "8i", 0.2348, 0.2348, 0.3748]], "relaxed_in": "r²SCAN", "starting_structure": "a calculated one from the Alexandria database"}, "ground_state": {"method": "r²SCAN", "program": "dft", "energy_above_hull_meV_per_atom": 22, "band_gap_eV": 2.91, "magnetic_order": "none"}, "notes_on_the_results": {"notes": ["With 2% less and more volume (steps of 0.02 in ln V), and the shape and atoms relaxed, the pressure changes by +1.34 and −1.23 GPa, which is a bulk modulus of 64.1 GPa. Each 1% of volume changes a by 0.32% and c by 0.37%.", "The r²SCAN gap changes by +78 meV when squeezed and by −78 meV when stretched, so dE/d ln V is −3.91 eV and dE/dP is 61.0 meV per GPa.", "The gap stays direct, so the least direct gap has nearly the same slope."]}, "run_times": {"this_property": ["r²SCAN relaxation in a fixed cell, 5 runs (8 atoms, 200 k-points): from 15 s (1 step) to 23 s (2 steps) on 4 vCPUs (AMD EPYC), summing to 92 s.", "r²SCAN single point with band energies, 3 runs (8 atoms, 75 k-points, bands at 37 k-points): 11 to 12 s each on 4 vCPUs, summing to 34 s.", "Together these used 8.4 vCPU-minutes."]}}